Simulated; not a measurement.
{"formula": "CoSe2", "space_group": "Pa-3", "property": "sound speeds, the Debye temperature, and rough estimates of the thermal conductivity", "method": {"name": "Christoffel's equation for sound, starting from the crystal as relaxed in r²SCAN", "program": "VASP 6.6.1", "run_in": "r²SCAN", "by_quantity": ["Debye temperature, longitudinal speed of sound, transverse speed of sound: r²SCAN, from the elastic constants"], "in_general": "The elastic constants, from strained cells in the ground state's own method, give the speeds and the Debye temperature. Cahill's model gives the conductivity of a glass, and Slack's formula a rough one for the crystal, with no scattering calculated and the anharmonicity guessed from Poisson's ratio. In our test on 51 measured crystals, with r²SCAN's elastic constants, Slack's was typically off by a factor of 2.6, either way. The ground state's own program gives the stresses. Our own scripts fit the elastic constants to them, and apply the published formulas.", "caveats": ["The ground state's runs didn't search the filling of the open d or f shell, so a state of lower energy, perhaps with a gap, may have been missed."]}, "values": {"longitudinal_sound_speed_of_a_polycrystal_in_km/s": 4.89, "shear_sound_speed_of_a_polycrystal_in_km/s": 2.8, "Debye_mean_of_the_sound_speeds_in_km/s": 3.11, "highest_sound_speed_in_any_direction_in_km/s": 4.93, "lowest_sound_speed_in_any_direction_in_km/s": 2.72, "acoustic_impedance_of_a_polycrystal_in_MRayl": 34.6, "Debye_temperature_from_the_elastic_constants_in_K": 361, "least_lattice_thermal_conductivity_at_300_K_by_Cahill's_model_in_W/(m_K)": 0.81, "lattice_thermal_conductivity_at_300_K_by_Slack's_formula_in_W/(m_K)": null}, "structure": {"cell": {"a": 5.883}, "sites": [["Co", "4a", 0, 0, 0], ["Se", "8c", 0.381, 0.381, 0.381]], "relaxed_in": "r²SCAN", "starting_structure": "a measured one from the Crystallography Open Database"}, "notes_on_the_results": {"notes": ["Sound, from the elastic constants by VASP's r²SCAN: in a polycrystal 4.89 km/s lengthwise and 2.80 in shear, from a bulk modulus of 94.8 GPa, a shear modulus of 55.6 GPa and a density of 7.07 g/cm³. Its acoustic impedance is 34.6 MRayl.", "The three waves' speeds in km/s are 4.82, 2.86 and 2.86 along a. Over all directions they range from 2.72 to 4.93.", "Debye temperature: 361 K, from a mean speed of 3.11 km/s, which is over the single crystal's directions and weights the slowest waves most.", "Cahill's model gives 0.81 W/(m K) at 300 K for the conductivity that its lattice would have as a glass, which is roughly the least that it could have.", "In r²SCAN it is a metal, whose electrons carry and scatter heat, so Slack's estimate is left out."]}, "run_times": {"this_calculation": ["The learned potential PET-OMat, finite-difference Hessian to precondition DFT's relaxation, 3 runs (12 atoms): 10 to 11 s each on 4 vCPUs (AMD EPYC), summing to 32 s.", "VASP, r²SCAN relaxation in a fixed cell for the elastic constants, 3 runs (12 atoms, 10×10×10 k-mesh, spin-polarised): from 6.6 min (1 step) to 97 min (4 steps) on 32 vCPUs (AMD EPYC), summing to 3.0 h.", "Together these used 97 vCPU-hours."]}}